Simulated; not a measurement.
{"defect": "interstitial F", "place": "1.7 Å from the electrode's outer plane at interface 1", "stack": "amorphous HfO₂ between Ti₃AlC(001) electrodes", "series": ["Interstitial F, in a stack of amorphous HfO₂ between Ti₃AlC(001) electrodes, by its depth", "Interstitials at interface 1, in a stack of amorphous HfO₂ between Ti₃AlC(001) electrodes, by the element", "Interstitial F at the interface, for amorphous HfO₂ between electrodes, by the electrode"], "model": "The clean cell has 285 atoms and an area of 139 Å², with sides of 11.8 and 11.8 Å. It repeats the electrode and the oxide with no vacuum, so it's a shorted capacitor with two interfaces, whose outer planes of metal are 18.5 Å apart. The electrode is 5 atomic planes of cubic antiperovskite Ti₃AlC(001), ending in its planes of Ti and Al, as a stand-in for TiAlC. It has r²SCAN's lattice. The oxide has its exact formula, with no further oxygen for the electrode. So thin a glass lies partly in layers along the electrodes. The learned potential PET-MAD melted the oxide and cooled it over 19 ps to its bulk's density, with springs that kept the electrode whole and the layers from mixing. r²SCAN took the lowest of 3 such stacks, tried 14 local disturbances on it (none of the last round lowered it by over 0.06 eV), and relaxed its atoms and period. It is one model, and a real interface has many structures. A barrier comes from a straight line through the oxide's inner potentials, extended towards the metal, though in a glass they can bend. ", "method": "Plane-wave PAW DFT, with waves that fade out about a cutoff of 510 eV and end at 561, a shifted 2×2×1 k-mesh and 0.2 eV of Gaussian smearing, extrapolated to none. The meta-GGA r²SCAN relaxed all the atoms. The screened hybrid HSE06, the meta-GGA LAK and the GGA PBEsol are single points on its structures. Each functional's last run had a search for lower electronic states, and a free spin unless a note says otherwise. A hybrid gives the oxide the widest gap of these, and is the least suited to the metal. The learned potential PET-MAD tried it in 14 voids of this region, and relaxed 30 more starts around the best. r²SCAN relaxed 5 of the resulting forms. Before r²SCAN's lowest form was chosen, another learned potential relaxed 64 distortions of the best so far, and r²SCAN relaxed 1 of the new forms that it gave. The lattice is the clean stack's. Every formation energy includes r²SCAN's step to a 4×4×1 mesh, which is −0.00 eV. The oxide's band edges are its bulk's in the same functional, lined up by the potential at its inner atoms. A glass's lie in the tails of its bands. The cell is neutral, so any charge on the defect comes from the electrodes, whose Fermi level sets it. Every value is for this cell's 7.2 × 10¹³ defects per cm², with no correction to a lone defect. Inside the oxide that density favours smaller charges, lowers a positive defect's levels and raises a negative one's. No value has vibrations or temperature.", "known_errors": "Against 10 measured barriers for electrons, in stacks with stoichiometric interfaces, HSE06 was 1.34 eV off on average (42% of their size), mostly too low. That failed our check, as it did no better between like cases than predicting no change. Against 8 measured barriers for electrons, in stacks with oxidised interfaces, HSE06 was 0.80 eV off on average (25% of their size), mostly too low. That failed our check, as it did no better between like cases than predicting no change. A defect's shift of the barrier had the measured sign in 9 of 9 cases in HSE06, as a median over sites, though 7 of those medians were under 0.1 eV. No formation energy or size of a shift was checked. Where this model's barriers differ from a real gate's, a defect inside the oxide can take another charge there, and its energy differs by about its charge times that. In r²SCAN, doubling the cell's area (at one k-point) lowered the formation energies of charged defects inside the oxide by 0.07 to 0.21 eV in HfO₂ (four cases, averaging 3.5% of their mean size) and by 0.4 to 0.5 eV in SiO₂ (three, 23%). It moved two in amorphous Al₂O₃ by −0.1 and +0.7 eV, the second of which had rebuilt the small cell's glass, and two at an interface by up to 0.06 eV. A harder search, from other random starts, agreed within 0.02 eV in 22 of 23 sampled cases, and lowered one O vacancy in a glass by 1.4 eV (23%). Both used only PET-MAD. Further starts from another learned potential lowered 5 of 50 cases by over 0.1 eV, by a median of 0.4 eV (19%) and up to 4.8, and the method says whether this case had those. No search annealed, so a lower form can still be missed, above all in a glass.", "notes": ["In r²SCAN and PBEsol the oxide's inner atoms hold a little charge at the Fermi level, in the tails of the electrode's states or in states of their own.", "With a free spin HSE06 makes a false magnet of this electrode (0.10 μB on its average atom), which its values here include.", "In HSE06, LAK and r²SCAN the spins of far atoms differ from the clean stack's, which adds noise to that energy."], "conventions": "A formation energy exchanges atoms with F₂ molecules. Edges and peaks count from the Fermi level, and the near atoms' places from the defect, with z rising through the oxide from interface 1 to 2. The barrier runs from the Fermi level to the oxide's conduction edge. The bands' shift fades towards a far electrode because the two are shorted. The barrier's shift follows that of the bands back to the nearer interface, and a positive one raises the electrode's effective work function. A peak is one in the density of Kohn–Sham states on the oxide's atoms near the defect, between −5 and +2.8 eV, and isn't a charge transition level. An orbital of both spins that lay wholly on those atoms would count as two states.", "formation_energy_eV": {"HSE06": -4.33, "LAK": -4.55, "r²SCAN": -4.49, "PBEsol": -4.16}, "electron_barrier_of_the_clean_interface_eV": {"HSE06": 1.19, "LAK": 0.94, "r²SCAN": 0.91, "PBEsol": 0.75}, "shift_of_that_barrier_eV": {"HSE06": -0.02, "LAK": -0.01, "r²SCAN": -0.01, "PBEsol": -0.01}, "agreement_of_the_functionals": {"formation_energy": "the same sign in all, with a spread of 0.39 eV, or 9% of its mean size", "shift_of_the_barrier": "within 0.02 eV of zero in all, with a spread of 0.01 eV"}, "relaxed_structure": {"r²SCAN": {"bonds_angstrom": {"F286": {"Ti95": 2.08, "Hf133": 2.17, "Hf142": 2.36}}, "broken_bonds_angstrom": {"Ti95–O215": 3.24}, "largest_move_of_a_host_atom_angstrom": {"within 5 Å": 0.71, "beyond": 0.17}, "near_atoms_angstrom": {"F286": [0.0, 0.0, 0.0], "Ti95": [0.75, -0.81, -1.76], "Hf133": [1.44, 0.6, 1.51], "O215": [1.03, -1.52, 1.39], "Hf142": [-0.68, -2.25, 0.2], "O230": [0.45, 2.31, 1.0], "O269": [-1.87, -1.36, 1.6], "Al93": [0.52, 1.87, -2.1], "O145": [-2.51, 1.49, 0.37], "O218": [3.04, 0.69, 0.3], "O276": [0.11, 0.25, 3.16], "Al87": [-2.45, -1.18, -1.82], "Ti81": [-2.34, 1.67, -1.6], "Hf170": [-3.44, -0.33, 0.9], "Hf207": [-1.45, 3.18, 1.0], "Hf264": [0.16, -1.8, 3.26], "Hf240": [2.45, -2.77, 0.48]}}}, "other_minima_without_the_electronic_search": {"r²SCAN": [{"eV_higher": 0.08, "bonded_to": "one Al, one Hf and one Ti", "spin_in_the_oxide_muB": 0.3}, {"eV_higher": 0.19, "bonded_to": "two Ti, one Al and one Hf"}, {"eV_higher": 0.92, "bonded_to": "two Hf and one Ti", "spin_in_the_oxide_muB": 0.2}]}, "electrons": {"HSE06": {"oxide_edges_nearest_the_defect_in_the_clean_stack_eV": {"valence": -4.36, "conduction": 1.19}, "those_edges_as_the_layer_of_defects_shifts_them_eV": {"valence": -4.36, "conduction": 1.19}, "peaks_that_it_adds_in_that_gap": "none found", "bader_electrons_gained_by_the_electrode": -0.33, "bader_charges": {"F286": -0.84, "Ti95": 0.99, "Hf133": 2.75, "Hf142": 2.0}, "their_changes_from_the_clean_stack": {"Ti95": 0.09, "Hf133": 0.13, "Hf142": 0.16}, "spin_on_the_near_atoms_muB": 0.27, "shift_of_the_oxide's_bands_eV_by_distance_from_that_interface": {"4 Å": 0.01, "7 Å": -0.02, "9 Å": 0.0, "12 Å": -0.01, "14 Å": 0.0}}, "LAK": {"oxide_edges_nearest_the_defect_in_the_clean_stack_eV": {"valence": -3.65, "conduction": 0.94}, "those_edges_as_the_layer_of_defects_shifts_them_eV": {"valence": -3.63, "conduction": 0.95}, "peaks_that_it_adds_in_that_gap": "none found", "bader_electrons_gained_by_the_electrode": -0.34, "bader_charges": {"F286": -0.83, "Ti95": 1.11, "Hf133": 2.76, "Hf142": 2.02}, "their_changes_from_the_clean_stack": {"Ti95": 0.09, "Hf133": 0.12, "Hf142": 0.15}, "spin_on_the_near_atoms_muB": 0.72, "shift_of_the_oxide's_bands_eV_by_distance_from_that_interface": {"4 Å": 0.02, "7 Å": -0.01, "9 Å": 0.01, "12 Å": 0.0, "14 Å": 0.0}}, "r²SCAN": {"oxide_edges_nearest_the_defect_in_the_clean_stack_eV": {"valence": -3.54, "conduction": 0.91}, "those_edges_as_the_layer_of_defects_shifts_them_eV": {"valence": -3.53, "conduction": 0.92}, "peaks_that_it_adds_in_that_gap": "none found", "bader_electrons_gained_by_the_electrode": -0.31, "bader_charges": {"F286": -0.83, "Ti95": 1.01, "Hf133": 2.71, "Hf142": 1.93}, "their_changes_from_the_clean_stack": {"Ti95": 0.08, "Hf133": 0.13, "Hf142": 0.16}, "spin_on_the_near_atoms_muB": 0.49, "shift_of_the_oxide's_bands_eV_by_distance_from_that_interface": {"4 Å": 0.02, "7 Å": -0.01, "9 Å": 0.01, "12 Å": 0.0, "14 Å": 0.0}}, "PBEsol": {"oxide_edges_nearest_the_defect_in_the_clean_stack_eV": {"valence": -3.14, "conduction": 0.75}, "those_edges_as_the_layer_of_defects_shifts_them_eV": {"valence": -3.13, "conduction": 0.76}, "peaks_that_it_adds_in_that_gap": "none found", "bader_electrons_gained_by_the_electrode": -0.29, "bader_charges": {"F286": -0.8, "Ti95": 0.91, "Hf133": 2.59, "Hf142": 1.82}, "their_changes_from_the_clean_stack": {"Ti95": 0.08, "Hf133": 0.14, "Hf142": 0.15}, "spin_on_the_near_atoms_muB": 0.0, "shift_of_the_oxide's_bands_eV_by_distance_from_that_interface": {"4 Å": 0.02, "7 Å": -0.01, "9 Å": 0.0, "12 Å": 0.0, "14 Å": 0.0}}}, "run_times": ["survey of an interstitial's places with the learned potential PET-MAD (286 atoms): 96 s on 16 vCPUs (Intel Xeon).", "search of the defect's forms with the learned potential PET-MAD (286 atoms): 400 s on 16 vCPUs (AMD EPYC).", "relaxation with r²SCAN (285 atoms): 162 s on 16 vCPUs (AMD EPYC).", "single point with r²SCAN, 2 runs (285 atoms): 2,310 to 3,974 s each on 32 vCPUs (AMD EPYC).", "relaxation with r²SCAN, 10 runs (285 to 286 atoms): 755 to 9,724 s each on 32 vCPUs (AMD EPYC, AMD EPYC 9755, Intel Xeon).", "relaxations with a learned potential, and not DFT (286 atoms): 11 s on one shared H100.", "single point with r²SCAN, 2 runs (286 atoms): 146 to 162 s each on one H100.", "single point with r²SCAN (285 atoms): 148 s on one H200.", "single point with HSE06 (285 atoms): 978 s on one H200.", "single point with HSE06 (286 atoms): 2,086 s on one H100.", "single point with LAK (285 atoms): 3,416 s on 32 vCPUs (AMD EPYC).", "single point with LAK (286 atoms): 124 s on one H100.", "single point with PBEsol (285 atoms): 959 s on 32 vCPUs (Intel Xeon).", "single point with PBEsol (286 atoms): 45 s on one H100."]}